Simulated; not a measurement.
{"formula": "Ni5Zn2", "space_group": "Cccm", "property": "orbital make-up of the electronic states", "method": {"name": "r²SCAN, with Löwdin's projections of the states", "program": "our DFT code", "known_error": "In our tests on 61 crystals, our DFT code and VASP agreed within 0.05 eV on a centre and 1 point on a share nine times in ten, but another choice of orbitals often changes a share by 10 to 60% of itself, and typically moves a centre by 0.1 eV, or by 0.3 for an early metal's d and 0.7 for a metal's p."}, "notes": ["Our DFT code projects the states on free atoms' orbitals, made orthogonal by Löwdin's method, and our own script averages over energy, so counts and shares are approximate.", "A shell's centre is the mean energy of the middle 80% of its filled states, over all its element's atoms, and its marks are the means around their 10% and 90% points. Its count includes its share of the bonds, so a formally empty shell has one too.", "In our tests against measurement (in arXiv:1505.05245 and arXiv:2007.11150), r²SCAN put the d states of Zn and Cd 1.6 to 3.2 eV too high.", "Energies are from the Fermi level, and states are counted down to −12 eV, or −17 for Zn 3d. A shell may have gaps between its marks, so its centre is a mean and needn't be a level. Weight in a distant band can pull a mark far out, and the centre too.", "Densities of states are of both spins, and are converged to about 5%, except beside narrow peaks and in dips. Those at the Fermi level are averaged over about 0.1 eV, so beside a steep edge they take in its tail.", "The rest of the states lies in shells that aren't named, such as most elements' outer s, or in no orbital, as between the atoms. Most metals' empty p shells aren't projected on, so their neighbours' counts and shares take in part of that weight."], "caution": "The crystal's structure or ground state is in some doubt; see the notes after the results.", "structure": {"cell": {"a": 6.004, "b": 10.78, "c": 4.998}, "sites": [["Ni", "4a", 0, 0, 0.25], ["Ni", "8h", 0, 0.2285, 0.25], ["Ni", "8l", 0.2201, 0.377, 0], ["Zn", "8l", 0.1949, 0.6061, 0]], "relaxed_in": "r²SCAN", "starting_structure": "a calculated one from the Alexandria database"}, "values": {"filled_shells": {"Ni 3d": {"electrons_per_atom": 8.9, "centre_eV": -1.86, "lower_mark_eV": -3.6, "upper_mark_eV": -0.5}, "Zn 3d": {"electrons_per_atom": 10.0, "centre_eV": -7.2, "lower_mark_eV": -7.4, "upper_mark_eV": -6.6}}, "states_at_the_fermi_level_per_eV_per_atom": 0.88, "mean_states_per_eV_per_atom_in_ranges_from_the_fermi_level": {"−1.5 to 0 eV": 1.94, "−0.3 to 0 eV": 0.94, "0 to 0.3 eV": 0.81, "0 to 1.5 eV": 0.46}, "shares_at_the_fermi_level_percent": {"Ni 3d": 85, "Zn 3d": 1, "the rest": 14}, "states_at_the_fermi_level_per_eV_per_atom_of_its_element": {"Ni 3d": 1.05, "Zn 3d": 0.016}}, "ground_state": {"method": "r²SCAN", "program": "our DFT code", "energy_above_hull_meV_per_atom": 110, "magnetic_order": "ferromagnetic"}, "notes_on_the_results": {"notes": ["Within 1.5 eV of the Fermi level the density of states, per eV and atom and averaged over about 0.1 eV, is highest (2.80) at −1.05 eV. Within 1.5 eV of the Fermi level it is lowest (0.30) at +1.40 eV.", "The remaining notes are on the crystal's structure and ground state.", "DFT often gives a metal weak moments that the real one lacks, so this one's may not be real."]}, "run_times": {"this_property": ["Our DFT code, r²SCAN single point with density of states (14 atoms, 7×7×7 k-mesh, 13×13×13 k-mesh for the density of states, spin-polarised): 2.0 min on 16 vCPUs (Intel Xeon)."]}}